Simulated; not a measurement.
{"formula": "Ca5YIn6", "space_group": "Immm", "property": "Bader charges", "method": {"name": "r²SCAN, with Bader's analysis of the density", "program": "our DFT code", "known_error": "In our tests on over 100 crystals, our DFT code's and VASP's mean charges of an element differed by 0.01 e in the median, and by about 0.3 e at most, in perchlorates, where our DFT code's match a calculation with all the electrons."}, "notes": ["Sites are numbered by element in the order of the structure's list, and are given only where an element's atoms differ by 0.05 e or more.", "A Bader charge is not an oxidation state: in a salt it's usually smaller, and in an alloy it also counts how the atoms share the space.", "Our own script averages the atoms' charges, and gives any maximum of the density on a bond between two like atoms of a non-metal or metalloid to those atoms.", "Electrons between the atoms, as in an electride, count as an atom's unless the density has a maximum there."], "values": {"mean_charges_e": {"Ca": 1.31, "Y": 1.46, "In": -1.33}, "charges_of_unlike_sites_e": {"In1": -1.29, "In2": -1.35}, "mean_basin_volumes_Å3": {"Ca": 15.4, "Y": 19.1, "In": 39.8}}, "structure": {"cell": {"a": 5.404, "b": 7.647, "c": 16.213}, "sites": [["Ca", "2a", 0, 0, 0], ["Ca", "4i", 0, 0, 0.3288], ["Ca", "4j", 0.5, 0, 0.1656], ["Y", "2d", 0.5, 0, 0.5], ["In", "4h", 0, 0.2436, 0.5], ["In", "8l", 0, 0.2543, 0.1639]], "relaxed_in": "r²SCAN", "starting_structure": "a calculated one from the Alexandria database"}, "ground_state": {"method": "r²SCAN", "program": "our DFT code", "energy_above_hull_meV_per_atom": 6, "magnetic_order": "none"}, "run_times": {"this_property": ["Our DFT code, r²SCAN single point with Bader charges (12 atoms, 243 k-points): 35 s on 4 vCPUs (AMD EPYC)."]}}